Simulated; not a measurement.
{"formula": "BaIr4In2Sn4", "space_group": "I-42m", "property": "effective masses", "method": {"name": "r²SCAN without spin–orbit coupling or phonons, as the bare bands' conductivity masses, averaged over each edge's carriers at 300 K", "program": "The DFT code and BoltzTraP2 26.3.1"}, "notes": ["A carrier's mass is the harmonic mean over directions.", "The distance to the next band is the least at one k-point, among the states within 0.1 eV of the edge.", "Spin–orbit coupling on its heavy atoms can change the masses markedly.", "Coordinates of k are in the reciprocal axes of the conventional cell.", "The remaining notes are on the crystal's structure and ground state.", "In an intermetallic compound, boride, carbide or silicide of a transition metal, the gap in r²SCAN can be too wide as well as too narrow.", "With spin–orbit coupling a gap in r²SCAN is usually too narrow, so it needn't be nearer the real one than the gap without."], "caution": "Some of these results are doubtful; see the notes after them.", "structure": {"cell": {"a": 7.13, "c": 9.623}, "sites": [["Ba", "2a", 0, 0, 0], ["Ir", "8i", 0.1635, 0.1635, 0.4125], ["In", "4c", 0, 0.5, 0], ["Sn", "8i", 0.1822, 0.1822, 0.698]], "relaxed_in": "r²SCAN", "starting_structure": "a calculated one, made by putting other elements into a structure from the Materials Project or the Crystallography Open Database and relaxing it with the learned potential PET-OMat"}, "values": {"electron_mass_mₑ": 0.69, "electron_masses_by_direction_mₑ": {"in the ab plane": 0.68, "along c": 0.7}, "electron_density_of_states_mass_mₑ": 2.0, "effective_density_of_conduction_states_at_300_K_per_cm3": 7.2e+19, "conduction_bottom_at": "Γ", "distance_to_the_next_conduction_band_eV": 0.0, "hole_mass_mₑ": 0.62, "hole_masses_by_direction_mₑ": {"in the ab plane": 0.66, "along c": 0.56}, "hole_density_of_states_mass_mₑ": 2.4, "effective_density_of_valence_states_at_300_K_per_cm3": 9.3e+19, "valence_top_at": "near k = (0.28, 0, 0.34)", "distance_to_the_next_valence_band_eV": 0.34}, "ground_state": {"method": "r²SCAN", "program": "dft", "energy_above_hull_meV_per_atom": 0, "magnetic_order": "none"}, "notes_on_the_results": {"notes": ["Two bands meet at the conduction bottom, to within 5 meV.", "The remaining notes are on the crystal's structure and ground state.", "Spin–orbit coupling takes the ground state's density of states at the Fermi level from 0.00 to 0.03 per eV per atom."], "on_the_method": {"known_error": "Spin–orbit coupling takes much of this crystal's gap, so these masses can be far off, which our tests don't cover."}}, "run_times": {"this_property": ["r²SCAN single point with band energies, 2 runs (11 atoms, 5×5×5 k-mesh): 18 s (bands at 1 k-point) and 21 s (bands at 27 k-points) on 4 vCPUs (AMD EPYC).", "r²SCAN single point with band energies, 5 runs (11 atoms, 5×5×5 k-mesh): from 21 s (bands at 155 k-points) to 32 s (bands at 249 k-points) on 16 vCPUs (AMD EPYC), summing to 2.2 min.", "BoltzTraP2, band interpolation and Boltzmann transport (11 atoms, 4 bands, 635 irreducible k-points): 11 s on 4 vCPUs (AMD EPYC).", "Together these used 39 vCPU-minutes."]}}